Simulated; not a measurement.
{"title": "Solution and diffusion of H in amorphous W₂N", "host": "amorphous W₂N", "guest": "H", "method": "Plane-wave PAW DFT in VASP 6.6.1, as means over periodic cells of 100 to 120 atoms that learned potentials quenched. The learned potential PET-MAD-S 1.6 mapped the guest's sites and hops. r²SCAN chose among them, and relaxed the lowest site and the highest saddle. PBEsol and RPBE are single points on those structures, scaled to their own volumes of the host, and may themselves prefer others. The searches, relaxations and vibrations used 400 eV, the k-point (¼, ¼, ¼), Gaussian smearing of 0.15 eV and, for most elements, cheaper PAW files. The final single points used 500 eV, a shifted 2×2×2 mesh and smearing of 0.1 eV, extrapolated to none, with the files H_GW, N_GW_new, W_sv. Atoms were moved without spin. r²SCAN's final run was repeated from starting moments for the glass alone, and for another structure if that or a rough test of its own gained over 0.01 eV. The lower counts, and the other methods have no spin. r²SCAN favours moments, so a few μB in a cell needn't mean that the real glass is magnetic. The potential's own forces on the glass alone were subtracted from it, and we added weak springs against the glass's rearrangements, which it puts too low. Sites and tops were ranked by DFT's single points, less the potential's estimate of their further relaxation, and it also chose the steps of DFT's relaxations. The highest saddle was converged on DFT's forces, has a negative curvature along its mode, and was relaxed to both sides. The energies of the other sites and tops are r²SCAN's single points at structures that the potential relaxed, and so are too high, and can lie over the converged saddle. The chain's neighbours and jumps are all the potential's, and its sample of places is spread evenly over the potential's ranking.", "lab_check": "This sort of case hasn't been checked against measurements. For H in metallic glasses, the same calculation mostly gave barriers that were too high, by 30 to 80%, and too low a D.", "known_errors": "Six cells with H, O or F were repeated in r²SCAN in four ways: on a 3×3×3 mesh, at 600 eV with more exact PAW files, relaxed on the final settings, and in a second program (our DFT code). The activation energy of diffusion moved by at most 0.08 eV or 6%, and the solution energy by at most 0.03 eV or 14% for H, and 0.11 eV or 3% for O and F. The search can err by more. A harder map, from another seed, changed neither energy in three cells with H. In six with O or F it left the solution energy alone, and changed the activation energy by −7 to +3%, or once by −13% through a fall of the glass's own. In three with Cl it moved the solution energy by −0.9 to +0.2 eV (up to 70%), and the activation energy by −8 to +39%. Relaxing four more sites in DFT gave a lower total energy in 2 of 12 cells with O or F, by 8 and 24% of the activation energy, perhaps through falls of the glass's own. No other guest had these tests. They came before a further search, with the guest in each host atom's place, which a cell names if it had it. Between the cells of one glass, the activation energy of diffusion has a standard deviation of about 15%. The solution energy's is 0.06 eV for H in alloys and 0.2 eV in nitrides and carbides (of a typical 0.4 eV), 0.2 to 0.3 eV for N, O and F (about 10%), 0.3 to 0.4 eV for B, C and Cl (35 to 50%), and 0.2, 0.45 and 0.7 eV for He, S and Ar (about 20%). Br's is 0.7 eV, as large as its typical value. A smaller difference between two hosts may be chance.", "the_host": {"cells": "3 periodic cells with no surface, chosen from four or five for a low energy and no strong Bragg peak, though so small a cell can be partly ordered or demixed. Learned potentials quenched them from the melt (PET-MAD-S 1.6 at about 300 K/ps), with springs to keep hot anions from pairing. The learned PET-MAD-S 1.6 annealed each briefly and kept whichever of 520 or more local disturbances, swaps of unlike atoms among them, lowered it, and r²SCAN relaxed it to about zero stress, in our DFT code, which also gave its density and modulus. Such a glass can still settle further, and a deposited film can be more porous, less pure or crystalline.", "atoms_in_a_cell": {"N": 36, "W": 72}, "density_g_cm3": 16.05, "rough_bulk_modulus_GPa": 280.0}, "definitions": "The guest is one added, neutral atom in a cell of fixed size. No atom is taken out, so a slow reaction with the film could end lower. Its solution energy is that of the lowest site found, over the glass and one atom's share of H₂ gas, in the same method. The activation energy of permeation is that of the highest saddle on the lowest chain of hops found that repeats without end, in whichever direction is easiest, from the same zero, and can be negative. That of diffusion is the difference of the two. Both are for a dilute guest that has found the lowest site, with no pores, surfaces or other guests, and none of the three includes vibrations. A chain restores the glass once in each period, so any easier way that leaves it changed, as by trading places with its atoms, is missed. Sites at which the potential shows that the glass has had a fall of its own aren't used. Where DFT still finds that the glass's moves at the site or the saddle lower it without the guest, that energy counts from the lower glass. The guest's own damage can hide such a fall, and none is taken out of the total energies of the chain and the other places. Vibrations are the guest's own, harmonic, with the host held, and at the saddle the two highest count. All three can be real there, since the unstable mode also moves the host. A zero-point term is to be added to its energy. D can be off by several orders of magnitude, and by most when cold. It's the chain's mean squared jump times the quantum harmonic rate from the lowest site over the highest saddle, with no tunnelling, no other sites filled and no other saddles. Its mean over the cells is geometric. A partial volume comes from the rise in pressure and the host's rough bulk modulus, and so does the estimated change at a relaxed volume, which isn't included in any value. Neighbours are at most 15% farther than the nearest atom, or 28% once each distance is divided by the sum of the two covalent radii. atoms_near gives the x, y and z from the guest, in Å, of the atoms within 3.4 Å. Charges are Bader's.", "means_over_the_cells": {"solution_energy_eV": {"r²SCAN": -0.31, "PBEsol": -0.49, "RPBE": -0.16}, "activation_energy_of_permeation_eV": {"r²SCAN": 0.8, "PBEsol": 0.55, "RPBE": 0.9}, "activation_energy_of_diffusion_eV": {"r²SCAN": 1.11, "PBEsol": 1.04, "RPBE": 1.05}, "zero-point_terms_eV": {"r²SCAN": {"solution_energy": 0.11, "activation_energy_of_permeation": 0.05, "activation_energy_of_diffusion": -0.06}}, "log10_of_D_in_m²_per_s": {"25 °C": {"r²SCAN": -24.6, "PBEsol": -23.4, "RPBE": -23.7, "spread": 1.3}, "100 °C": {"r²SCAN": -21.0, "PBEsol": -20.0, "RPBE": -20.2, "spread": 1.0}, "400 °C": {"r²SCAN": -14.5, "PBEsol": -13.9, "RPBE": -14.0, "spread": 0.6}}, "log10_of_the_ideal_gas's_pressure_in_bar_that_half_fills_the_lowest_site": {"25 °C": {"r²SCAN": -1.6, "PBEsol": -7.7, "RPBE": 3.6, "spread": 11.3}, "100 °C": {"r²SCAN": 0.1, "PBEsol": -4.8, "RPBE": 4.2, "spread": 9.0}, "400 °C": {"r²SCAN": 3.2, "PBEsol": 0.5, "RPBE": 5.5, "spread": 5.0}}}, "methods_agree_on_the_sign_of": {"solution_energy": true, "activation_energy_of_permeation": true}, "methods'_spread_as_a_%_of_the_activation_energy_of_diffusion": 7, "by_cell": {"cell 1": {"search": "On the potential, 445 starts, 100 shakes of the lower sites and 354 rough paths gave sites at 174 places over 1 Å apart, and 38 saddles. No saddles were found to join 3 of the paths that were refined, which count by their highest points. Of its 230 minima, 2 weren't used, as the glass there had made a move that, on the potential, also lowers it without the guest.", "solution_energy_eV": {"r²SCAN": -0.31, "PBEsol": -0.51, "RPBE": -0.15}, "activation_energy_of_permeation_eV": {"r²SCAN": 0.71, "PBEsol": 0.52, "RPBE": 0.81}, "activation_energy_of_diffusion_eV": {"r²SCAN": 1.02, "PBEsol": 1.03, "RPBE": 0.96}, "r²SCAN": {"lowest_site": {"neighbours_Å": "W 1.94, W 1.96, W 1.98", "charge_e": -0.43, "cell's_moment_μB": {"with_the_guest": 0.0, "glass_alone": 0.0}, "wavenumbers_per_cm": "857, 1068, 1220", "partial_volume_Å³": 0.8, "estimated_change_at_a_relaxed_volume_eV": -0.01, "host's_largest_move_Å": "N 0.09", "without_the_guest": "the glass relaxes back", "atoms_near": "W -0.67 1.55 0.95; W -1.11 -1.49 0.62; W -0.88 0.49 -1.71; N 0.66 -0.73 -2.33; W 0.59 -0.21 2.50; N -0.55 2.48 -0.97; N 2.64 0.45 -0.75; W 0.01 -2.63 -1.51; W 1.63 -2.33 1.06; W 2.47 -1.41 -1.27; W -3.07 0.59 0.23"}, "highest_saddle": {"neighbours_Å": "W 1.77, W 1.90, W 1.91, W 2.24", "charge_e": -0.51, "cell's_moment_μB": {"with_the_guest": 0.0, "glass_alone": 0.0}, "wavenumbers_per_cm": "667i, 1197, 1894", "partial_volume_Å³": 2.5, "estimated_change_at_a_relaxed_volume_eV": -0.03, "host's_largest_move_Å": "W 0.18", "without_the_guest": "the glass relaxes back", "atoms_near": "W 1.55 0.43 0.74; W -1.26 -0.18 1.41; W -0.18 0.30 -1.87; N -1.81 -0.79 -0.76; W -0.35 -2.19 -0.24; W -0.58 2.34 0.38; W 2.53 -0.84 -1.40; W 1.67 2.20 -1.60; N 1.47 -2.76 -0.97; W -3.24 0.72 0.07; W 0.11 1.78 2.88"}, "total_energies_over_the_lowest_site's_on_the_searches'_settings_eV": {"an_even_sample_of_the_places": [["1 N", 0.36], ["5 W", 0.67], ["3 W", 0.84], ["1 N, 3 W", 0.94], ["4 W", 1.27], ["1 N, 4 W", 1.13], ["4 W", 1.14], ["4 W", 1.43], ["1 N, 3 W", 1.38], ["4 W", 1.73]], "one_period_of_the_chain": [{"from": "4 W", "site_eV": 0.77, "jump_Å": 1.2, "through": "4 W", "converged_saddle_eV": 1.08}, {"from": "4 W", "site_eV": 1.03, "jump_Å": 1.3, "through": "3 W", "top_eV": 1.02}, {"from": "5 W", "site_eV": 0.69, "jump_Å": 0.7, "through": "6 W", "top_eV": 0.67}, {"from": "5 W", "site_eV": 0.58, "jump_Å": 1.2, "through": "3 W", "top_eV": 0.73}, {"from": "3 W", "site_eV": 0.69, "jump_Å": 1.1, "through": "1 N, 3 W", "top_eV": 0.94}, {"from": "1 N, 3 W", "site_eV": 0.94, "jump_Å": 1.5, "through": "1 N, 2 W", "top_eV": 1.07}, {"from": "3 W", "site_eV": 0.64, "jump_Å": 1.4, "through": "3 W", "top_eV": 0.66}, {"from": "1 N, 3 W", "site_eV": 0.3, "jump_Å": 2.9, "through": "3 W", "top_eV": 0.93}, {"from": "3 W", "site_eV": 0.28, "jump_Å": 1.2, "through": "2 W", "top_eV": 0.41}, {"from": "3 W", "site_eV": 0.41, "jump_Å": 1.4, "through": "3 W", "top_eV": 0.47}, {"from": "3 W", "site_eV": 0.4, "jump_Å": 1.4, "saddle": "none on the potential"}, {"from": "1 N, 2 W", "site_eV": 0.95, "jump_Å": 0.7, "through": "1 N, 3 W", "top_eV": 0.99}, {"from": "2 W", "site_eV": 1.02, "jump_Å": 2.3, "through": "1 W", "top_eV": 1.08}, {"from": "3 W", "site_eV": 0.05, "jump_Å": 2.0, "through": "4 W", "top_eV": 1.09}, {"from": "4 W", "site_eV": 0.98, "jump_Å": 1.1, "through": "4 W", "top_eV": 0.95}]}}}, "cell 2": {"search": "On the potential, 444 starts, 100 shakes of the lower sites and 388 rough paths gave sites at 160 places over 1 Å apart, and 60 saddles. No saddles were found to join 7 of the paths that were refined, which count by their highest points.", "solution_energy_eV": {"r²SCAN": -0.48, "PBEsol": -0.71, "RPBE": -0.32}, "activation_energy_of_permeation_eV": {"r²SCAN": 1.06, "PBEsol": 0.72, "RPBE": 1.14}, "activation_energy_of_diffusion_eV": {"r²SCAN": 1.54, "PBEsol": 1.43, "RPBE": 1.46}, "r²SCAN": {"lowest_site": {"neighbours_Å": "N 1.02", "charge_e": 0.45, "cell's_moment_μB": {"with_the_guest": 0.0, "glass_alone": 0.0}, "wavenumbers_per_cm": "764, 880, 3275", "partial_volume_Å³": 0.9, "estimated_change_at_a_relaxed_volume_eV": -0.01, "host's_largest_move_Å": "N 0.96", "without_the_guest": "the glass relaxes to another state, at -0.29 eV on the searches' settings", "atoms_near": "N 0.89 0.51 0.04; N -1.92 0.48 0.88; N -0.51 -2.00 -1.27; W 2.10 0.71 -1.52; W 1.12 2.14 1.26; W -2.24 -1.54 -0.06; W 2.48 -0.15 1.17; N 0.11 0.82 -2.63; N 1.84 -2.04 0.57; N -0.97 -2.34 1.32; N 1.01 0.55 2.62; W -1.44 -0.49 -2.48; W -1.08 0.74 2.76; N 1.87 -1.13 -2.19; W 0.80 -1.97 2.39; N -0.11 3.21 -0.18; W -1.77 2.65 0.91; W -3.16 0.84 -0.78"}, "highest_saddle": {"neighbours_Å": "W 1.77, W 1.83, W 1.86", "charge_e": -0.5, "cell's_moment_μB": {"with_the_guest": 0.0, "glass_alone": 0.0}, "wavenumbers_per_cm": "636i, 1365, 1804", "partial_volume_Å³": 2.1, "estimated_change_at_a_relaxed_volume_eV": -0.03, "host's_largest_move_Å": "W 0.54", "without_the_guest": "the glass relaxes back", "atoms_near": "W 1.74 0.13 -0.29; W -0.57 -1.72 -0.26; W -1.57 0.76 0.66; W -0.79 0.47 -2.22; W 0.77 -1.14 2.09; N -1.20 2.09 -0.78; W 0.80 2.64 -0.73; N 2.53 -0.20 1.65; W 1.10 -1.67 -2.50; W -3.24 -0.70 -0.75"}, "total_energies_over_the_lowest_site's_on_the_searches'_settings_eV": {"an_even_sample_of_the_places": [["4 W", 0.79], ["4 W", 1.12], ["4 W", 1.29], ["4 W", 1.47], ["4 W", 1.43], ["4 W", 1.45], ["1 N, 4 W", 1.28], ["4 W", 1.79], ["4 W", 2.02], ["1 N, 4 W", 2.43]], "one_period_of_the_chain": [{"from": "4 W", "site_eV": 1.1, "jump_Å": 1.9, "through": "3 W", "converged_saddle_eV": 1.68}, {"from": "4 W", "site_eV": 1.58, "jump_Å": 1.1, "through": "4 W", "top_eV": 1.61}, {"from": "4 W", "site_eV": 1.43, "jump_Å": 2.4, "through": "4 W", "rough_path's_top_eV": 1.49}, {"from": "4 W", "site_eV": 0.81, "jump_Å": 0.6, "through": "5 W", "top_eV": 0.81}, {"from": "4 W", "site_eV": 0.76, "jump_Å": 2.4, "through": "1 N, 4 W", "top_eV": 1.09}, {"from": "4 W", "site_eV": 0.79, "jump_Å": 2.1, "through": "3 W", "top_eV": 1.2}, {"from": "1 N, 3 W", "site_eV": 1.04, "jump_Å": 1.0, "through": "1 N, 3 W", "top_eV": 1.03}, {"from": "3 W", "site_eV": 0.78, "jump_Å": 1.7, "through": "1 W", "top_eV": 1.24}, {"from": "2 W", "site_eV": 1.03, "jump_Å": 2.0, "through": "1 N, 2 W", "top_eV": 1.26}, {"from": "2 W", "site_eV": 0.68, "jump_Å": 2.1, "through": "3 W", "top_eV": 1.05}, {"from": "4 W", "site_eV": 0.95, "jump_Å": 1.4, "through": "2 W", "top_eV": 1.15}, {"from": "3 W", "site_eV": 0.93, "jump_Å": 0.7, "through": "3 W", "top_eV": 0.97}]}}}, "cell 3": {"search": "On the potential, 440 starts, 100 shakes of the lower sites and 438 rough paths gave sites at 163 places over 1 Å apart, and 59 saddles. No saddles were found to join 6 of the paths that were refined, which count by their highest points.", "solution_energy_eV": {"r²SCAN": -0.15, "PBEsol": -0.25, "RPBE": -0.01}, "activation_energy_of_permeation_eV": {"r²SCAN": 0.63, "PBEsol": 0.4, "RPBE": 0.73}, "activation_energy_of_diffusion_eV": {"r²SCAN": 0.78, "PBEsol": 0.65, "RPBE": 0.74}, "r²SCAN": {"lowest_site": {"neighbours_Å": "W 1.85, W 1.88, W 1.94", "charge_e": -0.41, "cell's_moment_μB": {"with_the_guest": 0.0, "glass_alone": 0.0}, "wavenumbers_per_cm": "1089, 1216, 1452", "partial_volume_Å³": 2.8, "estimated_change_at_a_relaxed_volume_eV": -0.03, "host's_largest_move_Å": "N 1.43", "without_the_guest": "the glass relaxes to another state, at -0.34 eV on the searches' settings", "atoms_near": "W -0.88 0.40 1.57; W 1.18 -1.46 0.18; W -1.25 -1.26 -0.79; N 0.85 1.55 -1.57; N -1.22 2.18 0.52; N -1.91 0.47 -1.62; W 0.97 -0.32 -2.57; W 2.57 0.77 -0.70; W 0.80 2.82 0.04; W 1.83 1.36 2.04; W -1.08 -2.49 1.61; W -3.02 1.03 -0.05"}, "highest_saddle": {"neighbours_Å": "W 1.88, W 1.91, W 2.01, W 2.36", "charge_e": -0.45, "cell's_moment_μB": {"with_the_guest": 0.0, "glass_alone": 0.0}, "wavenumbers_per_cm": "708i, 1157, 1566", "partial_volume_Å³": 2.1, "estimated_change_at_a_relaxed_volume_eV": -0.02, "host's_largest_move_Å": "W 0.22", "without_the_guest": "the glass relaxes back", "atoms_near": "W 1.32 -0.06 -1.34; W 0.00 1.79 0.67; W -1.40 -1.34 0.53; N -1.50 0.55 1.53; W -1.36 0.76 -1.78; W 0.20 -0.25 2.42; N 1.73 1.71 -0.42; N 1.78 -1.74 -0.37; N -1.67 2.20 -0.32; N -2.71 -0.50 -0.90; W 0.14 -2.71 -1.09; W 1.28 -2.52 1.58"}, "total_energies_over_the_lowest_site's_on_the_searches'_settings_eV": {"an_even_sample_of_the_places": [["3 W", 0.44], ["4 W", 0.72], ["4 W", 0.84], ["4 W", 1.06], ["4 W", 1.0], ["4 W", 1.19], ["4 W", 1.29], ["4 W", 1.49], ["4 W", 1.52], ["1 N, 2 W", 1.85]], "one_period_of_the_chain": [{"from": "4 W", "site_eV": 0.99, "jump_Å": 1.7, "through": "3 W", "converged_saddle_eV": 1.08}, {"from": "3 W", "site_eV": 0.76, "jump_Å": 1.4, "through": "2 W", "top_eV": 0.83}, {"from": "3 W", "site_eV": 0.55, "jump_Å": 0.7, "through": "3 W", "top_eV": 0.52}, {"from": "3 W", "site_eV": 0.44, "jump_Å": 1.4, "through": "4 W", "top_eV": 0.78}, {"from": "4 W", "site_eV": 0.75, "jump_Å": 1.5, "through": "5 W", "top_eV": 0.84}, {"from": "4 W", "site_eV": 0.43, "jump_Å": 0.5, "through": "5 W", "top_eV": 0.47}, {"from": "5 W", "site_eV": 0.48, "jump_Å": 1.3, "through": "3 W", "top_eV": 0.56}, {"from": "4 W", "site_eV": 0.44, "jump_Å": 1.2, "through": "3 W", "top_eV": 0.55}, {"from": "3 W", "site_eV": 0.37, "jump_Å": 0.7, "through": "4 W", "top_eV": 0.43}, {"from": "3 W", "site_eV": 0.41, "jump_Å": 2.1, "through": "3 W", "rough_path's_top_eV": 0.57}, {"from": "4 W", "site_eV": 0.51, "jump_Å": 1.1, "through": "5 W", "top_eV": 0.82}, {"from": "4 W", "site_eV": 0.8, "jump_Å": 2.2, "through": "3 W", "top_eV": 1.03}, {"from": "5 W", "site_eV": 1.06, "jump_Å": 0.6, "saddle": "none on the potential"}, {"from": "4 W", "site_eV": 0.98, "jump_Å": 1.2, "through": "3 W", "top_eV": 1.12}]}}}}, "doubts": ["Some of these results are doubtful; see the notes after them."], "notes_on_the_results": {"doubts": ["In cell 2, some or all of the glass's moves at the lowest site lead, without the guest, to a state 0.37 eV lower in r²SCAN. That energy counts from the lower glass, and the values that rest on it are unsure by as much.", "In cell 3, some or all of the glass's moves at the lowest site lead, without the guest, to a state 0.31 eV lower in r²SCAN. That energy counts from the lower glass, and the values that rest on it are unsure by as much."]}, "run_times": ["r²SCAN relaxation of the glass alone, in VASP, 3 runs (108 atoms): 594 to 3,598 s each on 16 vCPUs (Intel Xeon).", "a map of the guest's sites and hops on the learned potential PET-MAD-S 1.6, 3 runs (109 atoms): 3,203 to 4,816 s each on 32 vCPUs (AMD EPYC, Intel Xeon).", "r²SCAN single points, relaxations and vibrations at the guest's sites, in VASP, 3 runs (109 atoms): 1,929 to 2,580 s each on 32 vCPUs (AMD EPYC).", "final r²SCAN single point without spin, in VASP, 11 runs (108 to 109 atoms): 782 to 2,164 s each on 32 vCPUs (AMD EPYC, Intel Xeon).", "final r²SCAN single point with spin, in VASP, 3 runs (108 atoms): 2,377 to 2,648 s each on 32 vCPUs (AMD EPYC, Intel Xeon).", "r²SCAN single points with and without spin, in VASP, 8 runs (108 to 109 atoms): 362 to 730 s each on 16 vCPUs (AMD EPYC, Intel Xeon).", "final PBEsol single point without spin, in VASP, 11 runs (108 to 109 atoms): 405 to 943 s each on 32 vCPUs (AMD EPYC, Intel Xeon).", "final RPBE single point without spin, in VASP, 11 runs (108 to 109 atoms): 517 to 977 s each on 32 vCPUs (AMD EPYC, Intel Xeon).", "r²SCAN relaxation of the glass with its guest taken out, in VASP, 11 runs (108 atoms): 411 to 1,428 s each on 16 vCPUs (AMD EPYC, Intel Xeon).", "r²SCAN single points, saddles and vibrations along the guest's chains of hops, in VASP, 3 runs (109 atoms): 3,547 to 4,605 s each on 32 vCPUs (AMD EPYC, Intel Xeon).", "r²SCAN single points of the guest's gas or crystal, in VASP (2 atoms): 302 s on 16 vCPUs (AMD EPYC).", "PBEsol single points of the guest's gas or crystal, in VASP (2 atoms): 202 s on 16 vCPUs (AMD EPYC).", "RPBE single points of the guest's gas or crystal, in VASP (2 atoms): 217 s on 16 vCPUs (AMD EPYC)."]}